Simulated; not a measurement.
{"formula": "ScTi2Co9", "space_group": "R-3m", "property": "plasma frequency and Fermi velocity", "method": {"name": "r²SCAN", "program": "The DFT code and BoltzTraP2 26.3.1", "known_error": "In our tests on 28 metals, its plasma frequencies missed the measured ones by 13% in the median and were mostly too high, most of all in the magnets Fe and FeSn, at 1.7 and 2.6 times the measured."}, "notes": ["BoltzTraP2 interpolated the bands from 2858 irreducible k-points. The sums over the Fermi surface are at 300 K, without spin–orbit coupling. The plasma frequency is Drude's, unscreened. All electrons are taken to have one mean free path λ, which isn't calculated. Correlations that make electrons heavier are left out.", "These are the figures of the magnetic order that is given, and can change much with that order.", "The remaining notes are on the crystal's structure and ground state.", "r²SCAN puts the magnetic metals Cr, Fe and Co too low in energy beside many of their compounds, so one that has been made can seem unstable, most of all where that element is among its competing phases.", "r²SCAN can give a metal moments that are too large, or that the real one lacks, and can choose the wrong order."], "caution": "The crystal's structure or ground state is in some doubt; see the notes after the results.", "structure": {"cell": {"a": 4.755, "c": 23.146}, "sites": [["Sc", "3a", 0, 0, 0], ["Ti", "6c", 0, 0, 0.1418], ["Co", "3b", 0, 0, 0.5], ["Co", "6c", 0, 0, 0.3352], ["Co", "18h", 0.1633, 0.8367, 0.2478]], "relaxed_in": "r²SCAN", "starting_structure": "a calculated one from the Alexandria database"}, "values": {"plasma_frequency_eV": 2.92, "rms_fermi_velocity_1e5_m_per_s": 2.07, "resistivity_times_mean_free_path_1e-16_ohm_m2": 15.1, "lowest_plasma_frequency_eV": 2.9, "highest_plasma_frequency_eV": 2.93, "resistivity_times_mean_free_path_along_best_axis_1e-16_ohm_m2": 14.8, "resistivity_times_mean_free_path_along_worst_axis_1e-16_ohm_m2": 15.2, "spin_polarisation_of_current_percent": 53}, "ground_state": {"method": "r²SCAN", "program": "dft", "energy_above_hull_meV_per_atom": 40, "magnetic_order": "ferrimagnetic"}, "notes_on_the_results": {"notes": ["The plasma frequency is 2.93 eV in the ab plane and 2.90 along c, with a root mean square of 2.92.", "The resistivity times λ is 15.2 × 10⁻¹⁶ Ω m² in the ab plane and 14.8 along c, with a harmonic mean of 15.1.", "The mean plasma frequency is 2.56 eV for the majority spin and 1.42 eV for the minority spin, which add in squares. In these sums the two spins have 0.25 and 0.71 states per eV and atom, with root-mean-square velocities of 3.57 and 1.17 × 10⁵ m/s. With one relaxation time, the current's spin polarisation is 53%, in favour of the majority spin.", "The remaining notes are on the crystal's structure and ground state.", "In its magnetic order, a distortion strains the crystal by up to 0.9% and shifts atoms by up to 0.01 Å, which is averaged out in the structure that is given."]}, "run_times": {"this_property": ["r²SCAN single point with band energies, 16 runs (12 atoms, 576 k-points, spin-polarised): from 44 s to 84 s (both of those: bands at 357 k-points) on 16 vCPUs (AMD EPYC), summing to 16 min.", "BoltzTraP2, band interpolation and Boltzmann transport, 4 runs (12 atoms): from 7 s (25 bands, 372 irreducible k-points) to 44 s (25 bands, 2,858 irreducible k-points) on 4 vCPUs (AMD EPYC), summing to 71 s.", "Together these used 4.3 vCPU-hours."]}}